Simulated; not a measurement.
{"formula": "ZrW2O8", "space_group": "C2/m", "property": "electric field gradients and quadrupole couplings", "method": {"name": "r²SCAN+rVV10", "program": "dft", "known_error": "In our tests on 74 crystals, 83 quadrupole couplings of various elements lay typically 10% from the measured ones, and within 25% four times in five, though small ones can be far off."}, "notes": ["The gradients are for atoms at rest. Vzz is the tensor's principal value of largest size. A coupling is the size of eQVzz/h, for the isotope's tabulated quadrupole moment Q (Stone, IAEA, INDC(NDS)-0833, 2021). A site's number counts its element's sites in the structure's order.", "Spin–orbit coupling is left out, which can move the gradients at and beside W. In our tests it moved some heavy elements' by next to nothing, and Bi's in Bi₂Se₃ by over half.", "We haven't compared a gradient at W with measurement, so the known error doesn't cover it.", "The remaining notes are on the crystal's structure and ground state.", "In a wide-gap oxide of Ti, V, Nb, Ta, Mo or W, the gap in r²SCAN+rVV10 is typically 0 to 15% below the measured edge of absorption, by our tests."], "caution": "Some of these results are doubtful; see the notes after them.", "values": {"sites": {"Zr": {"Vzz_1e21_V_per_m2": 4.09, "asymmetry": 0.3, "isotope": "91Zr", "quadrupole_coupling_size_MHz": 17.4, "highest_NQR_line_MHz": 5.13}, "W": {"Vzz_1e21_V_per_m2": -19.2, "asymmetry": 0.99}, "O1": {"Vzz_1e21_V_per_m2": 1.8, "asymmetry": 0.27, "Vzz_axis": "at 14° to its shortest bond (to W)", "isotope": "17O", "quadrupole_coupling_size_MHz": 1.12, "highest_NQR_line_MHz": 0.33}, "O2": {"Vzz_1e21_V_per_m2": -1.98, "asymmetry": 0.83, "Vzz_axis": "along b", "isotope": "17O", "quadrupole_coupling_size_MHz": 1.23, "highest_NQR_line_MHz": 0.333}, "O3": {"Vzz_1e21_V_per_m2": 3.26, "asymmetry": 0.31, "Vzz_axis": "towards a neighbouring W", "isotope": "17O", "quadrupole_coupling_size_MHz": 2.02, "highest_NQR_line_MHz": 0.595}}}, "structure": {"cell": {"a": 9.523, "b": 6.073, "c": 5.46, "beta": 95.55}, "sites": [["Zr", "2a", 0, 0, 0], ["W", "4i", 0.3552, 0, 0.3163], ["O", "4i", 0.1661, 0, 0.2845], ["O", "4i", 0.3981, 0, 0.6372], ["O", "8j", 0.1081, 0.2425, 0.8289]], "relaxed_in": "r²SCAN+rVV10", "starting_structure": "a guess, made by putting other elements into another crystal's structure, and relaxing or resizing it with learned potentials"}, "ground_state": {"method": "r²SCAN+rVV10", "program": "dft", "energy_above_hull_meV_per_atom": 63, "magnetic_order": "none"}, "notes_on_the_results": {"notes": ["By Löwdin's projections, O1's p orbital along the axis of Vzz holds 1.57 electrons, and the two across it 1.65 each on average; O2's p orbital along the axis of Vzz holds 1.65 electrons, and the two across it 1.58 each on average; O3's p orbital along the axis of Vzz holds 1.55 electrons, and the two across it 1.67 each on average. These counts move charge from anions to cations, so they compare only between sites with like neighbours, and to about 0.03 electron. In our tests an imbalance of under 0.2 electron followed the gradient poorly.", "Where the asymmetry is near 1, Vzz's sign and axis say little.", "The remaining notes are on the crystal's structure and ground state.", "The crystal's relaxation moved far from the starting structure.", "The crystal's strongest bonds, judged by their lengths, formed layers before its relaxation, and now form a three-dimensional network."]}, "run_times": {"this_property": ["r²SCAN+rVV10 single point with electric field gradients (11 atoms, 240 k-points): 7 s on 16 vCPUs (AMD EPYC).", "r²SCAN+rVV10 single point (11 atoms, 240 k-points): 7 s on 16 vCPUs (AMD EPYC).", "Together these used 3.7 vCPU-minutes."]}}